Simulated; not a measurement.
{"formula": "Zn4B6O13", "space_group": "I-43m", "property": "orbital make-up of the electronic states", "method": {"name": "r²SCAN, with Löwdin's projections of the states", "program": "our DFT code", "known_error": "In our tests on 61 crystals, our DFT code and VASP agreed within 0.05 eV on a centre and 1 point on a share nine times in ten, but another choice of orbitals often changes a share by 10 to 60% of itself, and typically moves a centre by 0.1 eV, or by 0.3 for an early metal's d and 0.7 for a metal's p."}, "notes": ["Our DFT code projects the states on free atoms' orbitals, made orthogonal by Löwdin's method, and our own script averages over energy, so counts and shares are approximate.", "A shell's centre is the mean energy of the middle 80% of its filled states, over all its element's atoms, and its marks are the means around their 10% and 90% points. Its count includes its share of the bonds, so a formally empty shell has one too.", "What a shell has below the lowest energy that is counted, as in the 2s bands of N, O and F, is left out, so its count can be short.", "In our tests against measurement (in arXiv:1505.05245 and arXiv:2007.11150), r²SCAN put the d states of Zn and Cd 1.6 to 3.2 eV too high.", "Energies are from the valence-band top, and states are counted down to −12 eV, or −17 for Zn 3d. A shell may have gaps between its marks, so its centre is a mean and needn't be a level. Weight in a distant band can pull a mark far out, and the centre too.", "The shares of the highest filled and the lowest empty state are means over any states that are degenerate with them. Those within 0.3 eV can differ, since a flatter band nearby can outweigh that state.", "The remaining notes are on the crystal's structure and ground state.", "The gap in r²SCAN is typically 20 to 30% too narrow, by our tests."], "caution": "Some of these results are doubtful; see the notes after them.", "values": {"filled_shells": {"Zn 3d": {"electrons_per_atom": 9.9, "centre_eV": -4.08, "lower_mark_eV": -5.4, "upper_mark_eV": -1.8}, "B 2p": {"electrons_per_atom": 1.1, "centre_eV": -5.75, "lower_mark_eV": -7.9, "upper_mark_eV": -2.5}, "O 2p": {"electrons_per_atom": 5.1, "centre_eV": -3.27, "lower_mark_eV": -7.5, "upper_mark_eV": -0.5}}, "shares_within_0.3_eV_of_the_valence_band_top_percent": {"O 2p": 91, "Zn 3d": 8, "the rest": 2}, "shares_within_0.3_eV_of_the_conduction_band_bottom_percent": {"O 2p": 12, "B 2p": 1, "the rest": 87}, "shares_of_the_highest_filled_state_percent": {"O 2p": 92, "Zn 3d": 7, "the rest": 1}, "shares_of_the_lowest_empty_state_percent": {"O 2p": 9, "the rest": 91}}, "structure": {"cell": {"a": 7.463}, "sites": [["Zn", "8c", 0.1527, 0.1527, 0.1527], ["B", "12d", 0.25, 0.5, 0], ["O", "2a", 0, 0, 0], ["O", "24g", 0.14, 0.14, 0.4151]], "relaxed_in": "r²SCAN", "starting_structure": "a measured one from the Crystallography Open Database"}, "ground_state": {"method": "r²SCAN", "program": "our DFT code", "energy_above_hull_meV_per_atom": 0, "magnetic_order": "none"}, "notes_on_the_results": {"notes": ["The rest of the states lies in shells that aren't named, such as most elements' outer s, or in no orbital, as between the atoms. At the conduction-band bottom it is so large that the named shells are a poor description. Most metals' empty p shells aren't projected on, so their neighbours' counts and shares take in part of that weight."]}, "run_times": {"this_property": ["Our DFT code, r²SCAN single point with density of states (23 atoms, 5×5×5 k-mesh, 11×11×11 k-mesh for the density of states): 12 s on 16 vCPUs (AMD EPYC)."]}}